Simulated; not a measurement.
{"material": "amorphous SiO₂/largely crystalline HfO₂ with an oxide layer of Al", "family": "dipole layers between amorphous silica and largely crystalline hafnia", "design": {"dopant": "Al", "codopant": null, "share": 50}, "added_cations_1e14_per_cm2": {"Al": 7.26}, "method": "Learned potentials made this structure. NEP89 quenched the two films, and PET-MAD relaxed them, and then, with every mass set to 25 u, melted the middle of the stack at 5000 K, held it at 3200 K for 4.5 ps, cooled it to 1400 K in 9 ps and then to 100 K, and relaxed it. r²SCAN at 500 eV (PAW, Γ point, dipole correction) then relaxed it for up to 12 steps, towards 0.12 eV/Å. Atoms tagged 0 stayed where the potentials put them, and those tagged 2 moved as one body. The undoped stacks' and crystalline oxides' values were calculated beforehand in the DFT code, with the same PAW files. A threshold shift is the vacuum step of a blank, which is the same stack with a layer of HfO₂, less this stack's.", "check_against_measurements": "This method missed its check: for six elements, differences between mean shifts were 0.32 V off, where 0.25 was allowed and predicting no change gives 0.44. That supports a large change's direction, and not its size. The other quantities are unchecked. Measured with Al alone, in other stacks: +40 mV for each 10¹⁴/cm² (Suarez-Segovia et al., IEEE Electron Device Letters), and +0.12 V for 0.56 nm of its oxide (Zheng et al., IEEE Transactions on Electron Devices, 2022).", "limits": "There is no silicon channel, gate metal or fixed charge, and the layer was put at the interface by hand. The potentials have no explicit long-range electrostatics. PET-MAD's energies favour large dipoles more than r²SCAN's do, so it probably exaggerates differences between layers. The slab's free faces can set its gap. The melt's height is fixed by an assumed volume for each oxide, which the added thickness mostly repeats.", "note": "This is one small glass. Its step scatters from glass to glass by 0.6 to 1.2 V, depending on the layer, so only the mean of many is a prediction. A state's shares are as the DFT code divides it among the atoms, and another division would give other shares.", "zero_of_the_shifts": "The blank only adds HfO₂ to HfO₂, which should shift nothing, yet its vacuum step lies 0.26 ± 0.05 V from that of the stack with no layer, for an unknown cause. So the zero of these shifts is unsure by about that much, and those from the blank were mostly more negative than the measured ones.", "threshold_shift_of_all_cells_V": {"mean": 0.183, "standard_error": 0.08, "cells": 128, "mean_from_the_stack_with_no_layer": 0.448}, "r2SCAN": {"vacuum_step_hafnia_less_silica_eV": -1.304, "slab_gap_eV": 4.391, "highest_filled_state_shares": {"O": 0.95, "Si": 0.0, "Hf": 0.03, "Al": 0.02}, "lowest_empty_state_shares": {"O": 0.4, "Si": 0.0, "Hf": 0.58, "Al": 0.02}, "threshold_shift_V": 0.354, "largest_force_left_eV_per_angstrom": 0.115, "dopants": {"Al": {"effective_coordination_number": 4.14, "oxygen_bond_angstrom": 1.793, "share_of_its_oxygens_on_Si": 0.32, "share_of_its_oxygens_on_Hf": 0.71}}, "Si_O_Si_bridges": 41, "oxygens_on_one_Si": 13, "O_O_bonds": 0}, "structure_from_the_learned_potentials": {"cell_angstrom": [10.5, 10.5, 28.0], "elements": "O O O O Si O O Si O O O Si O O Si O O Si O O O O O O O O O O Si O Si O Si O O Si O Si O O O O Si O Si O O Si O O Si Si Si O O Si O O O O O Si Si O Si Si O Si Si Si O O O O O O O O O O Hf Hf Hf Hf Hf O Hf O O Hf Hf O O O O O O O O Hf O O O Hf Hf O Hf O O Hf Hf O Hf O O Hf O O O O O O Hf O O Hf Hf Hf O O Hf Hf Hf O Hf O O O O O O O O O O O O O O O O O Al Al Al O O Al Al O O Al Al Al", "tags": "01000010101100001000110010110110011101110110101010101000111111100011011021212121222121112212122222112212122111122221211112211211211122221111122111111111111111111111", "positions_angstrom": [[1.927, 1.31, 7.508], [6.708, 6.792, 11.918], [3.949, 4.829, 5.737], [0.362, 1.265, 5.387], [1.901, 1.433, 5.875], [4.692, 8.739, 5.253], [6.63, 4.787, 10.242], [2.369, 4.428, 5.867], [1.264, 2.979, 12.489], [0.579, 6.617, 7.311], [1.254, 5.934, 11.584], [7.255, 7.522, 13.283], [9.398, 4.539, 7.088], [5.057, 4.369, 7.938], [8.849, 8.543, 5.933], [2.846, 0.21, 5.361], [0.007, 9.477, 11.679], [0.757, 1.27, 8.624], [10.086, 7.746, 5.211], [2.122, 8.178, 5.732], [8.138, 8.797, 12.723], [9.04, 5.8, 11.32], [7.41, 8.107, 5.3], [7.438, 3.297, 8.313], [5.281, 2.644, 9.863], [5.612, 6.641, 6.546], [4.966, 8.124, 9.569], [2.292, 8.467, 10.548], [5.364, 5.053, 6.507], [2.718, 4.003, 10.604], [2.82, 5.273, 11.593], [6.166, 9.104, 7.371], [8.04, 3.655, 6.836], [2.512, 0.485, 19.267], [0.094, 5.067, 9.4], [8.782, 8.136, 9.111], [9.86, 1.13, 7.82], [8.593, 1.627, 13.402], [3.138, 1.461, 10.909], [0.871, 2.273, 9.872], [2.357, 2.89, 5.313], [8.454, 9.405, 10.073], [7.491, 6.031, 10.741], [6.804, 4.389, 6.026], [1.982, 2.626, 11.051], [1.598, 4.3, 7.322], [4.765, 10.304, 14.508], [5.981, 8.136, 6.063], [5.573, 0.828, 11.732], [1.528, 5.65, 5.112], [4.721, 1.24, 10.436], [9.491, 1.085, 6.233], [6.078, 3.776, 9.086], [8.904, 10.156, 5.781], [3.611, 9.394, 7.559], [0.962, 7.053, 5.794], [8.326, 3.228, 13.332], [10.333, 7.669, 9.859], [7.788, 6.924, 9.412], [0.8, 10.23, 9.264], [4.183, 8.748, 12.482], [8.892, 9.747, 11.648], [4.528, 8.715, 14.028], [8.875, 8.168, 7.507], [4.966, 9.235, 8.45], [0.256, 5.11, 7.826], [6.003, 8.006, 14.188], [10.475, 6.076, 10.636], [3.306, 9.262, 5.959], [0.89, 9.089, 10.37], [4.961, 0.177, 9.248], [8.444, 2.309, 6.013], [2.568, 6.469, 22.826], [0.364, 9.086, 15.101], [2.563, 1.22, 22.829], [8.241, 7.912, 16.984], [6.065, 8.909, 22.884], [6.292, 2.622, 18.812], [4.312, 1.259, 20.874], [8.097, 6.399, 14.086], [9.566, 5.098, 21.354], [4.316, 2.512, 22.458], [0.817, 7.761, 22.456], [9.647, 3.984, 17.425], [7.814, 7.762, 22.456], [8.021, 2.973, 16.344], [0.91, 6.773, 18.781], [9.544, 0.01, 19.236], [7.815, 1.262, 20.874], [0.816, 2.511, 22.457], [0.692, 1.327, 18.73], [2.566, 8.91, 22.888], [0.942, 8.279, 17.457], [0.817, 3.983, 21.068], [0.812, 1.261, 20.872], [2.566, 3.661, 22.886], [9.564, 6.466, 22.826], [7.813, 6.512, 20.872], [1.0, 3.115, 17.8], [1.266, 4.215, 14.186], [6.064, 6.468, 22.826], [9.566, 3.657, 22.88], [5.919, 4.491, 15.031], [2.568, 10.348, 21.359], [9.592, 9.193, 17.535], [6.065, 1.219, 22.829], [6.065, 5.098, 21.355], [2.063, 1.112, 15.19], [3.903, 6.275, 11.112], [1.546, 7.572, 15.56], [7.983, 4.568, 14.785], [7.815, 9.235, 21.068], [6.066, 10.348, 21.359], [9.566, 8.906, 22.88], [6.066, 3.66, 22.883], [7.678, 1.24, 18.826], [4.313, 6.509, 20.869], [1.285, 5.792, 16.997], [4.21, 10.387, 17.366], [0.217, 0.448, 17.021], [10.054, 4.198, 15.361], [4.315, 3.983, 21.069], [4.315, 7.76, 22.456], [5.778, 10.491, 19.238], [6.008, 7.754, 18.593], [7.816, 2.512, 22.457], [3.864, 1.217, 15.894], [6.094, 3.969, 17.37], [4.316, 9.233, 21.07], [3.666, 2.466, 17.796], [2.682, 4.284, 17.523], [7.831, 6.777, 18.564], [9.567, 10.348, 21.357], [0.819, 9.234, 21.07], [2.566, 5.098, 21.356], [7.815, 3.984, 21.067], [3.508, 7.805, 18.565], [6.147, 5.321, 19.218], [4.471, 5.24, 17.444], [9.756, 5.34, 18.969], [3.384, 8.098, 15.007], [9.566, 1.216, 22.829], [0.814, 6.509, 20.872], [7.804, 5.204, 17.116], [3.217, 4.769, 13.121], [9.74, 1.203, 14.425], [1.122, 6.137, 14.274], [9.582, 7.842, 19.107], [4.476, 2.302, 14.006], [2.486, 5.321, 19.267], [9.268, 2.498, 18.716], [7.168, 1.079, 14.144], [5.49, 1.026, 13.406], [4.793, 9.035, 18.372], [3.923, 7.979, 10.951], [2.878, 3.914, 15.452], [8.655, 0.813, 11.994], [7.286, 1.407, 15.906], [4.65, 6.461, 18.918], [7.906, 0.252, 17.064], [5.718, 2.064, 16.317], [0.521, 0.34, 15.262], [4.213, 1.132, 18.917], [4.34, 4.013, 14.324]]}, "structure_after_r2SCAN": {"cell_angstrom": [10.5, 10.5, 28.0], "elements": "O O O O Si O O Si O O O Si O O Si O O Si O O O O O O O O O O Si O Si O Si O O Si O Si O O O O Si O Si O O Si O O Si Si Si O O Si O O O O O Si Si O Si Si O Si Si Si O O O O O O O O O O Hf Hf Hf Hf Hf O Hf O O Hf Hf O O O O O O O O Hf O O O Hf Hf O Hf O O Hf Hf O Hf O O Hf O O O O O O Hf O O Hf Hf Hf O O Hf Hf Hf O Hf O O O O O O O O O O O O O O O O O Al Al Al O O Al Al O O Al Al Al", "tags": "01000010101100001000110010110110011101110110101010101000111111100011011021212121222121112212122222112212122111122221211112211211211122221111122111111111111111111111", "positions_angstrom": [[1.927, 1.31, 7.508], [6.698, 6.815, 11.849], [3.949, 4.829, 5.737], [0.362, 1.265, 5.387], [1.901, 1.433, 5.875], [4.692, 8.739, 5.253], [6.621, 4.753, 10.26], [2.369, 4.428, 5.867], [1.254, 2.899, 12.431], [0.579, 6.617, 7.311], [1.258, 5.914, 11.533], [7.259, 7.488, 13.234], [9.398, 4.539, 7.088], [5.057, 4.369, 7.938], [8.849, 8.543, 5.933], [2.846, 0.21, 5.361], [-0.006, 9.445, 11.644], [0.757, 1.27, 8.624], [10.086, 7.746, 5.211], [2.122, 8.178, 5.732], [8.154, 8.77, 12.716], [9.03, 5.786, 11.31], [7.41, 8.107, 5.3], [7.438, 3.297, 8.313], [5.274, 2.64, 9.861], [5.612, 6.641, 6.546], [4.979, 8.13, 9.567], [2.284, 8.441, 10.512], [5.364, 5.053, 6.507], [2.699, 3.969, 10.548], [2.809, 5.236, 11.536], [6.166, 9.104, 7.371], [8.04, 3.655, 6.836], [2.357, 0.222, 19.085], [0.066, 5.043, 9.391], [8.774, 8.084, 9.094], [9.86, 1.13, 7.82], [8.531, 1.554, 13.268], [3.123, 1.425, 10.833], [0.835, 2.277, 9.856], [2.357, 2.89, 5.313], [8.416, 9.334, 10.049], [7.489, 6.006, 10.712], [6.804, 4.389, 6.026], [1.981, 2.592, 10.996], [1.598, 4.3, 7.322], [4.722, 10.217, 14.432], [5.981, 8.136, 6.063], [5.555, 0.721, 11.632], [1.528, 5.65, 5.112], [4.708, 1.22, 10.371], [9.491, 1.085, 6.233], [6.075, 3.765, 9.083], [8.904, 10.156, 5.781], [3.611, 9.394, 7.559], [0.962, 7.053, 5.794], [8.28, 3.153, 13.191], [10.326, 7.64, 9.836], [7.803, 6.847, 9.355], [0.801, 10.223, 9.251], [4.18, 8.668, 12.437], [8.876, 9.697, 11.601], [4.525, 8.621, 13.978], [8.875, 8.168, 7.507], [4.966, 9.235, 8.45], [0.256, 5.11, 7.826], [6.016, 7.959, 14.154], [10.463, 6.058, 10.618], [3.306, 9.262, 5.959], [0.885, 9.069, 10.34], [4.972, 0.204, 9.161], [8.444, 2.309, 6.013], [2.428, 6.253, 22.639], [0.424, 8.937, 14.825], [2.424, 1.004, 22.642], [8.094, 7.738, 16.806], [5.926, 8.694, 22.697], [6.31, 2.52, 18.623], [4.173, 1.044, 20.687], [8.079, 6.325, 13.995], [9.427, 4.882, 21.167], [4.176, 2.297, 22.271], [0.677, 7.546, 22.269], [9.557, 3.772, 17.268], [7.675, 7.546, 22.269], [7.956, 2.817, 16.162], [0.776, 6.566, 18.598], [9.416, -0.202, 19.052], [7.675, 1.046, 20.686], [0.676, 2.296, 22.27], [0.552, 1.112, 18.533], [2.427, 8.694, 22.701], [0.776, 8.074, 17.264], [0.678, 3.768, 20.881], [0.672, 1.045, 20.685], [2.427, 3.445, 22.699], [9.425, 6.25, 22.639], [7.673, 6.296, 20.684], [0.906, 2.89, 17.598], [1.234, 4.072, 14.12], [5.924, 6.253, 22.639], [9.426, 3.442, 22.692], [5.88, 4.366, 14.893], [2.429, 10.132, 21.172], [9.447, 9.002, 17.371], [5.926, 1.004, 22.642], [5.926, 4.882, 21.168], [1.967, 1.012, 15.026], [3.895, 6.224, 11.036], [1.534, 7.446, 15.416], [7.943, 4.48, 14.651], [7.676, 9.019, 20.881], [5.926, 10.133, 21.171], [9.427, 8.69, 22.692], [5.927, 3.444, 22.696], [7.554, 1.052, 18.649], [4.174, 6.294, 20.682], [1.213, 5.585, 16.841], [4.061, 10.209, 17.166], [0.106, 0.224, 16.824], [9.986, 4.072, 15.224], [4.176, 3.767, 20.882], [4.176, 7.544, 22.269], [5.63, 10.308, 19.038], [5.877, 7.582, 18.397], [7.677, 2.297, 22.27], [3.757, 1.133, 15.747], [6.027, 3.836, 17.187], [4.176, 9.017, 20.882], [3.554, 2.263, 17.701], [2.585, 4.088, 17.395], [7.708, 6.597, 18.388], [9.428, 10.132, 21.169], [0.68, 9.018, 20.883], [2.427, 4.882, 21.169], [7.676, 3.769, 20.88], [3.375, 7.602, 18.352], [6.037, 5.156, 19.031], [4.359, 5.059, 17.285], [9.64, 5.136, 18.797], [3.401, 7.954, 14.938], [9.426, 1.0, 22.642], [0.675, 6.293, 20.685], [7.736, 5.045, 16.938], [3.203, 4.704, 13.048], [9.684, 1.078, 14.262], [1.113, 5.993, 14.167], [9.44, 7.649, 18.934], [4.408, 2.192, 13.844], [2.349, 5.117, 19.106], [9.188, 2.272, 18.542], [7.108, 0.996, 13.997], [5.431, 0.912, 13.296], [4.648, 8.84, 18.142], [3.907, 7.926, 10.908], [2.865, 3.706, 15.34], [8.601, 0.768, 11.851], [7.183, 1.275, 15.753], [4.539, 6.285, 18.732], [7.783, 0.087, 16.88], [5.621, 1.945, 16.167], [0.46, 0.179, 15.067], [4.027, 0.869, 18.746], [4.307, 3.891, 14.195]]}, "run_times": ["melt and quench of 2 cells with the learned potential PET-MAD, 64 runs (164 atoms): 2,243 to 5,578 s each on 4 vCPUs (AMD EPYC, Intel Xeon).", "r²SCAN relaxation, 128 runs (164 atoms): 92 to 671 s each on 16 vCPUs (AMD EPYC, Intel Xeon).", "HSE06 single point, 4 runs (164 atoms): 344 to 856 s each on 16 vCPUs (AMD EPYC, Intel Xeon)."]}